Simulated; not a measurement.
{"series": "Loss of OH from Zr(OH)ₙCl₄₋ₙ as a radical, in the gas", "what_changes": "the number of OH ligands, n", "about": "These values are gathered from the members' own records, and the series may have further members that aren't given here. A pair of members is compared in the methods that have both. The methods disagree on it if two put it in opposite orders, each by more than any stated margin, and it's otherwise too close to tell if one is within that margin. Signs are counted likewise. A percentage is null where the mean size is within the margin. Agreement between methods doesn't show that they're right.", "quantities": [{"quantity": "the reaction's enthalpy at 298 K, in kJ/mol", "methods_and_checks": ["Single points, in Gaussian bases, on PBE0-D3(BJ) structures, with shared vibrational and spin–orbit terms. CCSD(T) is in a triple-zeta basis, with MP2's correction to quadruple zeta. A member may never have been made. The check that follows covers only the members that are marked as within it. On 30 measured transition metals' bond enthalpies (nearly all to F, Cl or methyl, and none of them to Zr or Hf), ωB97M-V is off by a mean of 18 kJ/mol (4.8%), and passes the marks that were set beforehand."], "members": [{"member": "ZrCl2(OH)2", "ωB97M-V": 523.2, "PBE0-D3(BJ)": 510.7, "r²SCAN-D4": 514.3, "ωB97M(2)": 524.3, "CCSD(T)": 522.9}, {"member": "ZrCl(OH)3", "ωB97M-V": 521.6, "PBE0-D3(BJ)": 508.2, "r²SCAN-D4": 511.0, "ωB97M(2)": 521.4, "CCSD(T)": 520.5}, {"member": "Zr(OH)4", "ωB97M-V": 519.2, "PBE0-D3(BJ)": 504.3, "r²SCAN-D4": 506.3, "ωB97M(2)": 517.5, "CCSD(T)": 517.1}], "agreement": {"margin": 4.0, "all methods": {"on_each_member's_sign": {"agree": 3, "disagree": 0}, "on_each_pair's_order": {"agree": 0, "disagree": 0, "too_close_to_tell": 3}}, "PBE0-D3(BJ) against ωB97M-V": {"on_each_member's_sign": {"agree": 3, "disagree": 0}, "on_each_pair's_order": {"agree": 0, "disagree": 0, "too_close_to_tell": 3}, "mean_difference": -13.6, "mean_absolute_difference_as_percent_of_the_mean_size": 2.6, "mean_absolute_difference_in_changes_between_members_as_percent_of_their_mean_size": null}, "r²SCAN-D4 against ωB97M-V": {"on_each_member's_sign": {"agree": 3, "disagree": 0}, "on_each_pair's_order": {"agree": 0, "disagree": 0, "too_close_to_tell": 3}, "mean_difference": -10.8, "mean_absolute_difference_as_percent_of_the_mean_size": 2.1, "mean_absolute_difference_in_changes_between_members_as_percent_of_their_mean_size": null}, "ωB97M(2) against ωB97M-V": {"on_each_member's_sign": {"agree": 3, "disagree": 0}, "on_each_pair's_order": {"agree": 0, "disagree": 0, "too_close_to_tell": 3}, "mean_difference": -0.267, "mean_absolute_difference_as_percent_of_the_mean_size": 0.2, "mean_absolute_difference_in_changes_between_members_as_percent_of_their_mean_size": null}, "CCSD(T) against ωB97M-V": {"on_each_member's_sign": {"agree": 3, "disagree": 0}, "on_each_pair's_order": {"agree": 0, "disagree": 0, "too_close_to_tell": 3}, "mean_difference": -1.17, "mean_absolute_difference_as_percent_of_the_mean_size": 0.2, "mean_absolute_difference_in_changes_between_members_as_percent_of_their_mean_size": null}}}, {"quantity": "the length of the bond that breaks, in Å", "methods_and_checks": ["Relaxed in PBE0-D3(BJ), in the DFT code. On 33 measured gas-phase bond lengths, PBE0-D3(BJ) is off by a mean of 0.009 Å (0.5%), and passes the marks that were set beforehand."], "members": [{"member": "ZrCl2(OH)2", "PBE0-D3(BJ)": 1.891}, {"member": "ZrCl(OH)3", "PBE0-D3(BJ)": 1.913}, {"member": "Zr(OH)4", "PBE0-D3(BJ)": 1.932}]}]}